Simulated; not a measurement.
{"formula": "BaCu4O4", "space_group": "P4/nbm", "property": "relaxed structure and formation energy", "method": {"name": "r²SCAN", "program": "dft", "known_error": "On oxides and halides in our tests, it missed measured formation enthalpies by 0.07 eV per atom and volumes by 1% on average. Its competing phases and elements may have used any of our builds. Put on one zero, their energies agreed within 0.13 meV per atom in nine of ten, but about one magnetic run in fifty ended in another state."}, "notes": ["The hull is built from a list of measured and predicted phases of these elements, in the same method. Most of those were relaxed by a learned potential and then loosely by DFT, which in a few left the potential's cell as it was.", "In our tests the cohesive energies of 22 transition metals missed by 0.4 eV per atom on average, and a compound carries its elements' errors in proportion.", "The states at the Fermi level are averaged over about 0.1 eV.", "A label such as Cu1 counts that element's sites, in the structure's order.", "The formation energy is relative to bcc Ba, fcc Cu and O₂ molecules.", "Our list of phases has no other structure of this formula, so none was compared.", "The relaxed crystal is itself among the listed phases, one from the Materials Project.", "r²SCAN binds monovalent Cu in oxides too weakly against divalent Cu and the metal, by about 0.1 eV for each Cu atom in our test against measurement. So it makes Cu₂O unstable against CuO and Cu, though the real one is stable.", "Without a U, r²SCAN can turn an insulating oxide or halide with moments into a metal.", "r²SCAN can give a metal moments that are too large, or that the real one lacks, and can choose the wrong order."], "caution": "Some of these results are doubtful; see the notes after them.", "values": {"formation_energy_eV_per_atom": -1.107, "energy_above_hull_meV_per_atom": 66, "cohesive_energy_eV_per_atom": 4.33, "band_gap_eV": 0.0, "states_at_fermi_level_per_eV_per_atom": 0.41, "unenhanced_sommerfeld_coefficient_mJ_per_K2_per_mol_of_atoms": 0.96, "density_g_per_cm3": 5.68, "volume_Å3_per_atom": 14.79, "magnetic_order": "ferromagnetic", "kind_of_order_is_decided_in_this_method": false, "net_moment_μB_per_formula_unit": 2.0, "dimensions_of_bonding": 3, "is_polar": false, "nearest_neighbours_Å": {"Cu–O": 1.79, "Ba–O": 2.77}, "neighbours": {"Ba": "8 O at 2.77 Å", "Cu1": "2 O at 1.79 Å (180° apart) and 4 Cu at 2.64 Å", "Cu2": "2 O at 1.81 Å (157° apart) and 5 Cu (4 at 2.64 and 1 at 2.72 Å)", "O": "2 Cu at 1.79 and 1.81 Å (94° apart) and 2 Ba at 2.77 Å"}, "shortest_distances_of_other_pairs_Å": {"Ba–Cu": 3.72}, "lowest_mixture_of_other_formulas": [{"formula": "BaCu2O2", "space_group": "I4_1/amd", "share_of_atoms": 0.556, "formation_energy_eV_per_atom": -1.495, "structure_is_from": "the Materials Project"}, {"formula": "CuO", "space_group": "C2/c", "share_of_atoms": 0.444, "formation_energy_eV_per_atom": -0.771, "structure_is_from": "the Materials Project"}], "energy_above_that_mixture_meV_per_atom": 66}, "structure": {"origin_choice": 2, "cell": {"a": 6.396, "c": 6.51}, "sites": [["Ba", "2a", 0.25, 0.25, 0], ["Cu", "4f", 0, 0, 0.5], ["Cu", "4h", 0.75, 0.25, 0.2911], ["O", "8m", 0.0537, 0.9463, 0.2351]], "relaxed_in": "r²SCAN", "before_relaxation": {"source": "a calculated one from the Materials Project", "space_group": "P4/nbm", "origin_choice": 2, "cell": {"a": 6.639, "c": 6.286}, "sites": [["Ba", "2a", 0.25, 0.25, 0], ["Cu", "4f", 0, 0, 0.5], ["Cu", "4h", 0.75, 0.25, 0.2578], ["O", "8m", 0.0592, 0.9408, 0.2284]]}}, "notes_on_the_results": {"notes": ["DFT reaches this structure both by itself and after a learned potential has taken the relaxation's first steps. No distortion of lower symmetry was looked for, except any that an order of spins or orbitals brings, so the crystal may be unstable against one.", "Through its 8 O, Ba shares edges with 4 Ba. That count leaves out Cu.", "The magnetic order is undecided, since the lowest states are too close to rank with confidence."]}, "run_times": {"relaxation_and_ground_state": ["r²SCAN single point, 21 runs: from 11 s (18 atoms, 36 k-points, spin-polarised) to 5.5 min (36 atoms, 196 k-points, spin-polarised) on 4 vCPUs, summing to 24 min.", "r²SCAN single point, 8 runs (spin-polarised, light settings): from 10 s (18 atoms, 180 k-points) to 51 s (36 atoms, 100 k-points) on 16 vCPUs, summing to 3.5 min.", "r²SCAN single point (18 atoms, 180 k-points, spin-polarised, light settings): 4 s on one H100 GPU.", "r²SCAN relaxation, 2 runs (18 atoms, spin-polarised): 30 s (128 k-points, 4 steps) and 48 s (48 k-points, 7 steps) on 4 vCPUs.", "r²SCAN single point, 6 runs (18 atoms, 180 k-points, spin-polarised, light settings): 47 s to 14 min each on 16 vCPUs (AMD EPYC), summing to 22 min.", "r²SCAN single point, 5 runs (18 atoms, 180 k-points, spin-polarised, light settings): 75 s to 5.5 min each on 4 vCPUs, summing to 21 min.", "r²SCAN single point, with its SCF unconverged, 2 runs (18 atoms, 180 k-points, spin-polarised, light settings): 16 to 17 min each on 4 vCPUs (Intel Xeon).", "r²SCAN single point with band energies (18 atoms, 392 k-points, bands at 90 k-points, spin-polarised): 23 s on 16 vCPUs (AMD EPYC).", "r²SCAN single point with band energies (18 atoms, 392 k-points, bands at 3 k-points, spin-polarised): 1.9 min on 4 vCPUs (Intel Xeon Platinum 8488C).", "Together these used 12 vCPU-hours and 4 s of an H100."]}}